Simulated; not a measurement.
{"formula": "Na2BiPuS4", "space_group": "P2/m", "property": "relaxed structure and formation energy", "method": {"name": "r²SCAN", "program": "dft", "known_error": "On compounds of Pa to Cm in our tests, with or without rVV10, it missed over 50 measured formation enthalpies by 0.07 to 0.08 eV per atom and 147 volumes by 2.2% on average."}, "notes": ["A learned potential took the relaxation's first steps, and DFT finished it. No distortion of lower symmetry was looked for, except any that an order of spins or orbitals brings, so the crystal may be unstable against one.", "The values with spin–orbit coupling rest on a further run, with no atom moved and the spins started along c. All the others leave it out. With Pa to Cm we haven't tested the coupling's effect on the formation energy against measurement, and it can differ much between functionals and between programs.", "The hull is built from a list of measured and predicted phases of these elements, in the same method. Most of those were relaxed by a learned potential and then loosely by DFT, which in a few left the potential's cell as it was.", "In our tests the cohesive energies of Th to Cm missed by up to 1 eV per atom.", "Without spin–orbit coupling, which lowers free atoms of Tl, Pb, Bi and Po, the cohesive energy is too high.", "The density takes Pu's mass number as 244.", "A label such as Na1 counts that element's sites, in the structure's order.", "Our list of phases has no other structure of this formula, so none was compared.", "A partly filled 5f shell has several states in r²SCAN, and a calculation can end in one that is up to 0.1 eV per atom above the lowest, with another gap and another ranking of the magnetic orders.", "The moments on plutonium are the spins alone, without the orbital moment, which opposes the spin and is usually as large or larger. The real moments on plutonium, and their order, may be quite different, or they may vanish. With five 5f electrons plutonium's real moment is about 1 μB at most, and with six it is zero, so a larger spin here doesn't mean a larger real moment.", "Plutonium has no stable isotope, so this crystal is radioactive.", "Its two gaps alone don't show whether spin–orbit coupling has inverted the bands.", "With spin–orbit coupling a gap in r²SCAN is usually too narrow, unless the bands are inverted, so it needn't be nearer the real one than the gap without.", "r²SCAN can choose the wrong magnetic order, or give one to a crystal that really has none."], "values": {"formation_energy_eV_per_atom": -1.411, "energy_above_hull_meV_per_atom": 0, "cohesive_energy_eV_per_atom": 3.85, "band_gap_eV": 1.07, "gap_is_direct": true, "least_direct_gap_eV": 1.07, "density_g_per_cm3": 5.44, "volume_Å3_per_atom": 23.93, "magnetic_order": "antiferromagnetic", "kind_of_order_is_decided_in_this_method": true, "net_moment_μB_per_formula_unit": 0.0, "formation_energy_with_spin_orbit_eV_per_atom": -1.354, "band_gap_with_spin_orbit_eV": 0.56, "dimensions_of_bonding": 3, "is_polar": false, "nearest_neighbours_Å": {"Pu–S": 2.81, "Bi–S": 2.83, "Na–S": 2.93}, "neighbours": {"Na1": "6 S at 2.95 Å [NaS₆ octahedron]", "Na2": "6 S at 2.93 Å [NaS₆ octahedron]", "Bi": "6 S (2 at 2.83 and 4 at 2.84 Å) [BiS₆ octahedron]", "Pu": "6 S at 2.81 Å [PuS₆ octahedron, angles 87 to 93°]", "S1": "1 Pu at 2.81 Å, 2 Bi at 2.84 Å and 3 Na (2 at 2.93 and 1 at 2.95 Å)", "S2": "2 Pu at 2.81 Å, 1 Bi at 2.83 Å and 3 Na (1 at 2.93 and 2 at 2.95 Å)"}, "lowest_mixture_of_other_formulas": [{"formula": "NaBiS2", "space_group": "R-3m", "share_of_atoms": 0.5, "formation_energy_eV_per_atom": -0.878, "structure_is_from": "the Materials Project"}, {"formula": "NaPuS2", "space_group": "R-3m", "share_of_atoms": 0.5, "formation_energy_eV_per_atom": -1.938, "structure_is_by_analogy": true}], "energy_above_that_mixture_meV_per_atom": -3}, "structure": {"cell": {"a": 7.048, "b": 4.085, "c": 7.054, "beta": 109.54}, "sites": [["Na", "1a", 0, 0, 0], ["Na", "1e", 0.5, 0.5, 0], ["Bi", "1f", 0, 0.5, 0.5], ["Pu", "1g", 0.5, 0, 0.5], ["S", "2m", 0.2482, 0, 0.7361], ["S", "2n", 0.2579, 0.5, 0.2666]], "relaxed_in": "r²SCAN", "before_relaxation": {"source": "a calculated one from the Alexandria database", "space_group": "P2/m", "cell": {"a": 7.061, "b": 4.07, "c": 7.107, "beta": 109.46}, "sites": [["Na", "1a", 0, 0, 0], ["Na", "1e", 0.5, 0.5, 0], ["Bi", "1f", 0, 0.5, 0.5], ["Pu", "1g", 0.5, 0, 0.5], ["S", "2m", 0.2497, 0, 0.7355], ["S", "2n", 0.2634, 0.5, 0.2718]]}}, "notes_on_the_results": {"notes": ["Through its 6 S, Na1 shares edges with 6 Na, 4 Bi and 2 Pu, and corners with 6 Pu. Through its 6 S, Na2 shares edges with 6 Na, 2 Bi and 4 Pu, and corners with 6 Bi. Through its 6 S, Bi shares edges with 6 Na, 2 Bi and 4 Pu, and corners with 6 Na. Through its 6 S, Pu shares edges with 6 Na, 4 Bi and 2 Pu, and corners with 6 Na.", "The formation energy is relative to bcc Na, rhombohedral Bi, distorted δ-Pu (not its usual form, antiferromagnetic in r²SCAN, unlike the real metal) and orthorhombic S₈.", "Its gap is called direct or indirect in the zone of the magnetic cell, which is twice as large as the crystal's primitive cell and folds its bands. r²SCAN puts the filled 5f levels of plutonium too high and the empty ones too low, so the real gap may be much wider than r²SCAN's."]}, "run_times": {"relaxation_and_ground_state": ["The learned potential PET-OMat, first guess at the structure, which DFT may not use (8 atoms): 7 s on 4 vCPUs (Intel Xeon).", "r²SCAN single point, 15 runs (spin-polarised): from 19 s (8 atoms, 54 k-points, light settings) to 50 s (16 atoms, 3×3×3 k-mesh, light settings) on 4 vCPUs, summing to 7.1 min.", "r²SCAN single point, 4 runs (spin-polarised): from 22 s (8 atoms, 240 k-points) to 39 s (8 atoms, 256 k-points) on 16 vCPUs (Intel Xeon), summing to 2.0 min.", "r²SCAN relaxation (8 atoms, 96 k-points, spin-polarised, 6 steps): 74 s on 16 vCPUs (Intel Xeon).", "r²SCAN single point with band energies, 3 runs (16 atoms, spin-polarised): from 26 s (24 k-points, bands at 12 k-points) to 43 s (120 k-points, bands at 77 k-points) on 16 vCPUs (Intel Xeon), summing to 1.7 min.", "r²SCAN+SOC single point with band energies, 2 runs (16 atoms, 24 k-points): 82 s (bands at 12 k-points) and 7.1 min (with a search for the band edges over many further k-points) on 16 vCPUs.", "Together these used 4.1 vCPU-hours."]}}